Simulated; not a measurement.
{"formula": "Ir3Si5", "space_group": "P2_1/c", "property": "point defect", "of": {"defect": "interstitial H"}, "method": {"name": "r²SCAN supercell at one k-point, searched from several starting structures in PBEsol, corrected for its size, and set against HSE06's band edges", "program": "VASP 6.6.1, with our DFT code for the band edges and the permittivity, and pydefect 0.10.1 for the correction", "known_error": "Hydrogen's levels were 0.07 eV from measured ones on average in eight semiconductors; formation energies were 0.5 eV off for Schottky and Frenkel pairs, nearly all in halides, and a like calculation of neutral oxygen vacancies was 0.8 eV off."}, "notes": ["Charges from +1 to −1 were calculated, in a supercell of 128 atoms whose images lie 11.6 Å apart. There, at one mean-value k-point, away from Γ, VASP relaxed 14 defect structures with PBEsol, and then, with r²SCAN, the best at each charge that the defect held. A relaxation stops, often at its first step in the second functional, once it is predicted to gain under 4 meV more in the first or 8 meV in the second, and that gain is counted. One that runs out of steps may have up to 50 meV left. The size correction (after Kumagai and Oba) uses a static permittivity of 29 to 33 by axis.", "H₂ is taken as no richer than at 1000 K and 1 bar, and all else is at 0 K.", "Only its likeliest places were calculated, so a lower one may have been missed. Only the nearest neighbours are listed, so longer bonds may be left out.", "The remaining notes are on the crystal's structure and ground state.", "In an intermetallic compound, boride, carbide or silicide of a transition metal, the gap in r²SCAN can be too wide as well as too narrow."], "structure": {"cell": {"a": 6.427, "b": 14.223, "c": 11.563, "beta": 116.51}, "sites": [["Ir", "4e", 0.0491, 0.2475, 0.2557], ["Ir", "4e", 0.0801, 0.5432, 0.2725], ["Ir", "4e", 0.2332, 0.6642, 0.9941], ["Ir", "4e", 0.236, 0.6662, 0.6329], ["Ir", "4e", 0.4283, 0.0983, 0.1111], ["Ir", "4e", 0.4324, 0.0933, 0.6033], ["Si", "4e", 0.0482, 0.1495, 0.0912], ["Si", "4e", 0.0732, 0.1573, 0.4316], ["Si", "4e", 0.1339, 0.1094, 0.6716], ["Si", "4e", 0.1387, 0.1133, 0.8912], ["Si", "4e", 0.2569, 0.5105, 0.924], ["Si", "4e", 0.2587, 0.5123, 0.7052], ["Si", "4e", 0.328, 0.5566, 0.165], ["Si", "4e", 0.3507, 0.5627, 0.5086], ["Si", "4e", 0.3827, 0.7482, 0.8562], ["Si", "4e", 0.4473, 0.2197, 0.3066]], "relaxed_in": "r²SCAN", "starting_structure": "a calculated one from the Materials Project"}, "values": {"host_band_gap_eV": 1.5, "stable_charges": [1, -1], "transition_levels": [{"charges": "+1/-1", "above_valence_band_eV": 1.28, "below_conduction_band_eV": 0.22}], "formation_energy_with_fermi_level_at_valence_band_top_eV": {"+1": 0.8, "-1": 3.35}, "formation_energy_with_fermi_level_in_mid_gap_eV": 1.55, "growth_for_these_energies": {"favours_the_defect": "most", "chemical_potentials_from_elements_at_0_K_eV": {"H": -0.71}, "in_equilibrium_with": ["H₂ gas at 1000 K and 1 bar"]}}, "ground_state": {"method": "r²SCAN", "program": "our DFT code", "energy_above_hull_meV_per_atom": 0, "magnetic_order": "none"}, "notes_on_the_results": {"notes": ["Aligned by the mean electrostatic potential, HSE06's valence-band top lies 0.29 eV below r²SCAN's, and its conduction-band bottom 0.11 eV above r²SCAN's, whose gap is 1.10 eV with the supercell's settings. These values leave out spin–orbit coupling, which narrows the ground state's gap by 0.06 eV. Unless it is said below, a deep level stays put while those edges move, so its depth changes by that edge's shift.", "The level (+1/−1) takes more than one electron at once (negative U), and there the charge 0 lies 0.19 eV higher by a hydrogen-like estimate.", "At a charge of +1, it has 2 Ir at 1.76 to 1.85 Å and 1 Si at 1.91 Å. At a charge of −1, it has 6 Si at 2.03 to 2.37 Å."]}, "run_times": {"this_property": ["Our DFT code, r²SCAN single point (64 atoms, 12 k-points): 14 s on 16 vCPUs (AMD EPYC).", "Our DFT code, HSE06 single point with band energies (64 atoms, 6 k-points, bands at 3 k-points): 5.0 min on 32 vCPUs (AMD EPYC).", "Our DFT code, r²SCAN single point with band energies (64 atoms, 24 k-points, bands at 4 k-points): 25 s on 16 vCPUs (AMD EPYC).", "Our DFT code, r²SCAN DFPT Γ-point phonons, permittivity and Born charges with their ground state (64 atoms, 36 k-points, further k-points of its own for the field's response): 37 min on 16 vCPUs (AMD EPYC).", "pydefect, finite-size charge corrections, 14 runs: 2 to 3 s each on 4 vCPUs (AMD EPYC), summing to 36 s.", "Its runs, timed or not, include those on the perfect crystal, and any on an element, but not those behind its hull of competing phases."]}}